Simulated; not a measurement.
{"series": "Capture at the levels of Os_Si in α-quartz SiO₂", "what_changes": "the charge", "about": "These values are gathered from the members' own records, and the series may have further members that aren't given here. A pair of members is compared in the methods that have both. The methods disagree on it if two put it in opposite orders, each by more than any stated margin, and it's otherwise too close to tell if one is within that margin. Signs are counted likewise. A percentage is null where the mean size is within the margin. Agreement between methods doesn't show that they're right.", "quantities": [{"quantity": "the level above the valence band, in eV", "methods_and_checks": ["DFT, in supercells of 120 to 224 sites, with the screened hybrid HSE06, r²SCAN with 1/ε∞ of exact exchange (DD-r²SCAN), the middle-range hybrid HISS and plain r²SCAN. Each has its own band edges and its own curves, along the line between the two charges' minima. A small v is a vacancy. HSE06's levels passed their lab check, missing 55 measured ones, mostly in Si, Ge and GaN, by 0.13 eV on average (10% of the gap), while HISS's and r²SCAN's failed it. HSE06's differences within a host missed by 0.14 eV, nearly their own mean size, its only three in oxides were about 0.4 eV too shallow, and no gate oxide or silicon nitride was checked."], "members": [{"member": "(+2/+1)", "note": "Its own record has further notes.", "HSE06": 0.91, "DD-r²SCAN": 2.29, "HISS": 1.32, "r²SCAN": 0.28}, {"member": "(+1/0)", "note": "Its own record has further notes.", "HSE06": 3.15, "DD-r²SCAN": 4.59, "HISS": 3.62, "r²SCAN": 2.53}, {"member": "(-2/-3)", "note": "Its own record has further notes.", "HSE06": 7.24, "DD-r²SCAN": 8.75, "HISS": 7.91, "r²SCAN": 6.39}], "agreement": {"margin": 0.03, "all methods": {"on_each_member's_sign": {"agree": 3, "disagree": 0}, "on_each_pair's_order": {"agree": 3, "disagree": 0}}, "DD-r²SCAN against HSE06": {"on_each_member's_sign": {"agree": 3, "disagree": 0}, "on_each_pair's_order": {"agree": 3, "disagree": 0}, "mean_difference": 1.44, "mean_absolute_difference_as_percent_of_the_mean_size": 38.3, "mean_absolute_difference_in_changes_between_members_as_percent_of_their_mean_size": 2.1}, "HISS against HSE06": {"on_each_member's_sign": {"agree": 3, "disagree": 0}, "on_each_pair's_order": {"agree": 3, "disagree": 0}, "mean_difference": 0.517, "mean_absolute_difference_as_percent_of_the_mean_size": 13.7, "mean_absolute_difference_in_changes_between_members_as_percent_of_their_mean_size": 4.1}, "r²SCAN against HSE06": {"on_each_member's_sign": {"agree": 3, "disagree": 0}, "on_each_pair's_order": {"agree": 3, "disagree": 0}, "mean_difference": -0.7, "mean_absolute_difference_as_percent_of_the_mean_size": 18.6, "mean_absolute_difference_in_changes_between_members_as_percent_of_their_mean_size": 3.6}}}, {"quantity": "the mean of the two charges' relaxation energies, in eV", "methods_and_checks": ["DFT, in supercells of 120 to 224 sites, with the screened hybrid HSE06, r²SCAN with 1/ε∞ of exact exchange (DD-r²SCAN), the middle-range hybrid HISS and plain r²SCAN. Each has its own band edges and its own curves, along the line between the two charges' minima. A small v is a vacancy. These missed their lab check: 20 in HSE06, mostly in GaN, were too large by 0.17 eV on average (53% of their mean), as an offset and not a factor, though changes within a host were good to 28%."], "members": [{"member": "(+2/+1)", "note": "Its own record has further notes. r²SCAN's rests on an extended curve.", "HSE06": 1.31, "DD-r²SCAN": 1.41, "HISS": 1.38, "r²SCAN": 1.25}, {"member": "(+1/0)", "note": "Its own record has further notes.", "DD-r²SCAN": 1.21, "HISS": 1.2, "r²SCAN": 1.08}, {"member": "(-2/-3)", "note": "Its own record has further notes.", "HSE06": 1.51, "DD-r²SCAN": 1.6, "HISS": 1.59, "r²SCAN": 1.42}]}, {"quantity": "the classical barrier to capturing a hole, in eV, where the level is in the gap and the curves give one under 2.5", "methods_and_checks": ["DFT, in supercells of 120 to 224 sites, with the screened hybrid HSE06, r²SCAN with 1/ε∞ of exact exchange (DD-r²SCAN), the middle-range hybrid HISS and plain r²SCAN. Each has its own band edges and its own curves, along the line between the two charges' minima. A small v is a vacancy. These missed their lab check: half of 16 in HSE06 were 0.12 to 2.3 eV where the measured activation energy is under 0.09, so a high one doesn't show that the real capture is slow."], "members": [{"member": "(+2/+1)", "note": "Its own record has further notes.", "HSE06": 0.03, "HISS": 0.0}, {"member": "(+1/0)", "note": "Its own record has further notes. HSE06's, HISS's and r²SCAN's rest on an extended curve."}, {"member": "(-2/-3)", "note": "Its own record has further notes. HSE06's is over 2.5."}]}]}